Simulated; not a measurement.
{"formula": "VRh6Zn", "space_group": "P4/mmm", "property": "plasma frequency and Fermi velocity", "method": {"name": "r²SCAN", "program": "The DFT code and BoltzTraP2 26.3.1", "known_error": "In our tests on 28 metals, its plasma frequencies missed the measured ones by 13% in the median and were mostly too high, most of all in the magnets Fe and FeSn, at 1.7 and 2.6 times the measured."}, "notes": ["BoltzTraP2 interpolated the bands from 7884 irreducible k-points. The sums over the Fermi surface are at 300 K, without spin–orbit coupling. The plasma frequency is Drude's, unscreened. All electrons are taken to have one mean free path λ, which isn't calculated. Correlations that make electrons heavier are left out."], "structure": {"cell": {"a": 3.781, "c": 7.584}, "sites": [["V", "1a", 0, 0, 0], ["Rh", "1c", 0.5, 0.5, 0], ["Rh", "1d", 0.5, 0.5, 0.5], ["Rh", "4i", 0, 0.5, 0.2428], ["Zn", "1b", 0, 0, 0.5]], "relaxed_in": "r²SCAN", "starting_structure": "a calculated one from the Alexandria database"}, "values": {"plasma_frequency_eV": 4.91, "rms_fermi_velocity_1e5_m_per_s": 3.21, "resistivity_times_mean_free_path_1e-16_ohm_m2": 7.99, "lowest_plasma_frequency_eV": 4.43, "highest_plasma_frequency_eV": 5.13, "resistivity_times_mean_free_path_along_best_axis_1e-16_ohm_m2": 7.59, "resistivity_times_mean_free_path_along_worst_axis_1e-16_ohm_m2": 8.93}, "ground_state": {"method": "r²SCAN", "program": "dft", "energy_above_hull_meV_per_atom": 28, "magnetic_order": "none"}, "notes_on_the_results": {"notes": ["The plasma frequency is 5.13 eV in the ab plane and 4.43 along c, with a root mean square of 4.91. On their own k-mesh, these sums have 1.21 states per eV and atom at the Fermi level.", "The resistivity times λ is 7.59 × 10⁻¹⁶ Ω m² in the ab plane and 8.93 along c, with a harmonic mean of 7.99."]}, "run_times": {"this_property": ["r²SCAN single point with band energies, 2 runs (8 atoms, 432 k-points): 17 s (bands at 75 k-points) and 25 s (bands at 175 k-points) on 4 vCPUs (Intel Xeon).", "r²SCAN single point with band energies, 17 runs (8 atoms, 432 k-points): from 7 s (bands at 320 k-points) to 15 s (bands at 972 k-points) on 16 vCPUs, summing to 3.5 min.", "BoltzTraP2, band interpolation and Boltzmann transport, 5 runs (8 atoms, 10 bands): from 5 s (75 irreducible k-points) to 78 s (2,916 irreducible k-points) on 4 vCPUs (Intel Xeon), summing to 1.8 min.", "BoltzTraP2, band interpolation and Boltzmann transport (8 atoms, 10 bands, 7,884 irreducible k-points): 5.7 min on 32 vCPUs (AMD EPYC).", "Together these used 4.1 vCPU-hours."]}}